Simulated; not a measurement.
{"formula": "Mg2GaCrN4", "space_group": "Pmn2_1", "property": "band gap and magnetic moments under pressure", "method": {"name": "r²SCAN, from cells of slightly less and more volume with the shape and atoms relaxed, at 0 K", "program": "dft", "known_error": "In our tests of r²SCAN on nine mostly stiff crystals without moments, the gap's dE/d ln V was on average 1.0 eV from the measured one and its dE/dP 7 meV per GPa, though a soft crystal's error per GPa can be many times that, and those tests say nothing of a magnet's slopes."}, "notes": ["The remaining notes are on the crystal's structure and ground state.", "r²SCAN can choose the wrong magnetic order, or give one to a crystal that really has none."], "caution": "Some of these results are doubtful; see the notes after them.", "values": {"gap_slope_with_pressure_meV_per_GPa": 1.7, "gap_slope_with_log_volume_eV": -0.26, "least_direct_gap_slope_with_log_volume_eV": -0.32, "log_moment_slope_with_log_volume": 0.55, "hydrostatic_bulk_modulus_GPa": 156}, "structure": {"cell": {"a": 6.383, "b": 5.697, "c": 5.163}, "sites": [["Mg", "4b", 0.2485, 0.1697, 0], ["Ga", "2a", 0, 0.3466, 0.4964], ["Cr", "2a", 0, 0.666, 0.9934], ["N", "2a", 0, 0.3752, 0.119], ["N", "2a", 0, 0.6558, 0.6511], ["N", "4b", 0.2382, 0.8148, 0.0931]], "relaxed_in": "r²SCAN", "starting_structure": "a calculated one from the Alexandria database"}, "ground_state": {"method": "r²SCAN", "program": "dft", "energy_above_hull_meV_per_atom": 70, "band_gap_eV": 0.39, "magnetic_order": "ferromagnetic"}, "notes_on_the_results": {"notes": ["With 1% less and more volume (steps of 0.01 in ln V), and the shape and atoms relaxed, in the same magnetic order, the pressure changes by +1.59 and −1.53 GPa, which is a bulk modulus of 156 GPa. Each 1% of volume changes a by 0.31%, b by 0.32% and c by 0.38%.", "The r²SCAN gap changes by +3 meV when squeezed and by −3 meV when stretched, so dE/d ln V is −0.26 eV and dE/dP is 1.7 meV per GPa.", "The least direct gap changes by +3 meV when squeezed and by −3 meV when stretched, so its dE/d ln V is −0.32 eV and its dE/dP is 2.1 meV per GPa.", "The integral of the spin density's size, which is 0.17 μB per atom, changes by −0.55% when squeezed and by +0.56% when stretched, so d ln m/d ln V is 0.55. The net moment doesn't change.", "A slope of under 1 eV in the volume is within the method's error, so even its sign is unsure.", "The remaining notes are on the crystal's structure and ground state.", "Without a U, the gap in r²SCAN of a compound with moments on an open d shell can be several times too narrow."]}, "run_times": {"this_property": ["r²SCAN relaxation in a fixed cell, 6 runs (16 atoms, 200 k-points, spin-polarised): from 19 s (2 steps) to 39 s (5 steps) on 16 vCPUs, summing to 2.8 min.", "r²SCAN single point with band energies, 3 runs (16 atoms, 200 k-points, bands at 48 k-points, spin-polarised): 14 to 19 s each on 16 vCPUs (AMD EPYC), summing to 51 s.", "Together these used 58 vCPU-minutes."]}}